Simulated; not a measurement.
{"film": "amorphous Al₂SiO₅", "guest": "Na", "charge": "+1", "method": "Plane-wave PAW DFT in our DFT code, at Γ, in fixed periodic cells with one added atom of the guest. Many starts were proposed by a learned potential, and r²SCAN found every structure here, with a cutoff of 330 eV, coarse grids and a held total spin. Energies are single points at those structures, with a free spin and the program's search for lower electronic states, in r²SCAN, r²SCAN+rVV10 and PBEsol at 570 eV, and in HSE06 and DD-PBE0 at 510 eV. (The cutoffs are smooth, and the program's warnings quote their upper ends, 10% higher.) Another method may prefer another site, spin or path than r²SCAN's. DD-PBE0 is PBE0 with 1/ε∞ of exact exchange, here 0.39. A full shell with a wide gap was tested for a magnetic state only in r²SCAN. There is no spin–orbit coupling, and no thermal or zero-point term. A cell's highest filled and lowest empty Kohn–Sham levels are given where they lie at the guest, shifted for its images, which can put them outside the gap.", "cells": "The film is modelled by 6 periodic cells, with no surface, which were chosen from 8 for a low energy, a wide gap and few dangling bonds. First the learned potential PET-MAD-S 1.6 quenched them from the melt at a median rate of about 70 K/ps, with springs to keep hot anions from pairing. r²SCAN, in an earlier build of our DFT code, then aged each by keeping whichever of over 100 local disturbances lowered it, and r²SCAN+rVV10 relaxed it to zero stress. This record uses 2 of them.", "check_against_measurements": "This film and charge haven't been checked. In the method's main check, which it missed, singly charged ions' barriers in SiO₂ and As₂Se₃ were about a quarter too low. Six looser comparisons were from 56% too low to 31% too high, and four disputed or doubtful measurements were missed by factors of 2 to 9.", "known_errors": "Cells' barriers scatter by a median 21% of their mean. A missed chain leaves a barrier too high, and a missed site too low. Searched twice as hard from another seed, 11 barriers under 2.8 eV moved by a mean of 7% (37% at worst). Higher ones are usually too high: 11 moved by a mean of 12% (39% at worst), mostly downwards. The RPA, at r²SCAN's structures, differed from 113 full shells' barriers by a mean of 4%, and VASP's r²SCAN from 14 barriers by 1%. In cells four times as large, 9 barriers at charge +1 moved by a mean of 1.4%, and 3 other saddles weren't found again. Real films have rarer and deeper traps, and other defects, than a few small cells do.", "film_alone": {"atoms_in_a_cell": {"Al": 28, "O": 70, "Si": 14}, "density_g_per_cm3": 2.85, "r²SCAN_permittivity_at_Γ_as_a_median_of_three_cells": {"static": 6.53, "optical": 2.55}, "gap_at_Γ_eV": {"r²SCAN": 4.64, "r²SCAN+rVV10": 4.55, "PBEsol": 3.92, "HSE06": 5.75, "DD-PBE0": 7.94}}, "definitions": "A cell's barrier is the highest top on the lowest chain of hops found that takes the guest from its lowest site to a site at least 10 Å away, and counts from the lowest site. The search, in r²SCAN, pulled the guest from the low sites in many directions, ran elastic bands between some of them, converged the saddles that mattered, and relaxed to both sides of each. The other methods were run only at the first site and r²SCAN's one or two highest tops, so they can miss their own highest. It's that atom's own barrier, with no field and no other defect. The charge is the whole cell's, and the barrier has no correction for its images. The film's strain energy is that of its atoms as they stand, with the guest taken away, over the untouched film. Its lasting change compares the last site with the first, each emptied and relaxed. Two of the film's atoms count as bonded up to 0.33 Å over their covalent radii's sum, unless both are Si, Ge, B or P and they share two or more N, O or C neighbours. A bond is listed as broken or made only if their distance also changes by over 0.5 Å, and a metal's contacts with metals, Si or Ge aren't listed.", "this_charge's_mean_energy_over_the_stablest_at_mid-gap_eV": {"r²SCAN": 0.0, "HSE06": 0.0}, "mean_barrier_eV": {"r²SCAN": 1.6, "r²SCAN+rVV10": 1.6, "PBEsol": 1.5, "HSE06": 1.6, "DD-PBE0": 1.6}, "methods_spread_percent_of_r²SCAN's": 6, "methods_agree_on_the_cells'_order": true, "rates": {"about": "log₁₀ of the rate a second of such a move, from each method's mean barrier, with an assumed prefactor of 10¹³ a second, no field, and the film and the charge unchanged. An error of 0.2 eV is 1.5 powers of ten at 400 °C.", "100 °C": {"r²SCAN": -8.6, "r²SCAN+rVV10": -8.6, "PBEsol": -7.3, "HSE06": -8.6, "DD-PBE0": -8.6, "r²SCAN's_slowest_and_fastest_cells": [-11.3, -6.0]}, "400 °C": {"r²SCAN": 1.0, "r²SCAN+rVV10": 1.0, "PBEsol": 1.8, "HSE06": 1.0, "DD-PBE0": 1.0, "r²SCAN's_slowest_and_fastest_cells": [-0.5, 2.5]}}, "by_cell": {"cell 1": {"search": "199 pulls and 18 bands met 34 sites and 7 converged saddles, in 4,307 force calls, of which the last 3,705 gained little or nothing.", "barrier_eV": {"r²SCAN": 1.8, "r²SCAN+rVV10": 1.81, "PBEsol": 1.7, "HSE06": 1.77, "DD-PBE0": 1.71, "RPA on r²SCAN's orbitals, at Γ only, with a screening cutoff of 400 eV": 1.78}, "r²SCAN": {"lowest_site": {"film's_bonds_changed": "none", "neighbours_Å": "O 2.31, O 2.42, O 2.44, O 2.53, O 2.58", "guest's_Bader_charge_e": 0.91, "cell's_moment_μB": 0, "film's_strain_energy_eV": 0.35, "atoms_within_3.6_Å_of_the_guest_xyz": "O 0.41 -1.81 -1.37; O 0.30 -0.93 2.21; O -0.73 2.33 -0.05; O -2.16 0.10 1.32; O 2.34 0.86 -0.67; O -1.73 -0.69 -2.29; O 2.28 0.62 1.86; Si -0.44 -1.56 -2.74; Si 1.19 0.27 2.97; Si 2.78 1.61 0.68; Al -2.77 -1.53 1.17; Si 0.56 3.41 -0.04; Si -1.83 2.74 -1.20; O 1.80 2.91 0.83"}, "highest_top": {"distance_from_the_lowest_site_Å": 3.0, "film's_bonds_changed_since_then": "none", "neighbours_Å": "O 2.11, O 2.13, O 2.27, O 2.44, O 2.88", "guest's_Bader_charge_e": 0.88, "cell's_moment_μB": 0, "film's_strain_energy_eV": 0.78, "atoms_within_3.6_Å_of_the_guest_xyz": "O -0.37 0.13 -2.07; O 0.57 -0.95 1.82; O -1.97 0.09 1.12; O 2.07 0.58 -1.16; Si 0.92 1.18 -2.11; Al -0.63 -0.01 2.67; Si 1.48 -2.09 1.18; O -1.87 -2.15 -0.43; O 0.33 2.52 -1.40; O -0.80 1.81 2.15; O 2.51 -1.60 0.06; Si -2.81 -1.14 0.40; O 0.59 -3.25 0.43; Al -2.37 1.99 1.29; Si 3.06 -0.75 -1.19; Si -1.56 0.47 -3.13"}, "hops": [{"top_eV": 1.8, "neighbours_at_the_top_Å": "O 2.11, O 2.13, O 2.27, O 2.44, O 2.88", "next_site_eV": 0.09, "neighbours_there_Å": "O 2.22, O 2.30, O 2.38, O 2.56, O 2.69, O 2.76", "guest_moves_Å": 5.2, "film's_largest_move_Å": 0.2}, {"top_eV": 1.28, "neighbours_at_the_top_Å": "O 2.16, O 2.23, O 2.28, O 2.54, O 2.69, O 2.75", "next_site_eV": 1.14, "neighbours_there_Å": "O 2.14, O 2.28, O 2.41, O 2.50, O 2.65", "guest_moves_Å": 5.7, "film's_largest_move_Å": 0.3, "lesser_sites_passed": 3}], "film's_bonds_changed_at_the_end": "none", "lasting_change_in_the_film_eV": 0.0}}, "cell 2": {"search": "234 pulls and 13 bands met 46 sites and 10 converged saddles, in 5,483 force calls, of which the last 3,782 gained little or nothing.", "barrier_eV": {"r²SCAN": 1.41, "r²SCAN+rVV10": 1.4, "PBEsol": 1.29, "HSE06": 1.43, "DD-PBE0": 1.48}, "r²SCAN": {"lowest_site": {"film's_bonds_changed": {"broken": {"Al–O": 3, "Si–O": 1}, "made": {"Al–O": 2, "Si–O": 1}}, "neighbours_Å": "O 2.22, O 2.27, O 2.39, O 2.41, O 2.53, O 2.57", "guest's_Bader_charge_e": 0.89, "cell's_moment_μB": 0, "film's_strain_energy_eV": 0.48, "atoms_within_3.6_Å_of_the_guest_xyz": "O -0.45 2.15 -0.32; O 1.31 -1.86 0.01; O -0.62 -1.20 -1.97; O -0.87 1.12 1.95; O 1.53 0.22 -2.00; O -1.88 -1.73 0.32; Si -2.04 -1.62 -1.29; Si -0.79 2.55 1.21; Al 2.78 -1.10 0.54; Si 0.72 -0.89 -2.82; O -0.16 -1.20 2.80; Si -1.20 -0.01 3.03; O 3.31 0.45 -0.08; Si 0.77 -3.35 -0.12; O 2.58 -0.68 2.24; O -3.05 -0.54 -1.83"}, "highest_top": {"distance_from_the_lowest_site_Å": 7.1, "film's_bonds_changed_since_then": "none", "neighbours_Å": "O 2.12, O 2.19, O 2.24, O 2.31, O 2.52", "guest's_Bader_charge_e": 0.88, "cell's_moment_μB": 0, "film's_strain_energy_eV": 0.79, "atoms_within_3.6_Å_of_the_guest_xyz": "O -1.53 1.11 -0.97; O 1.01 -0.99 1.67; O -1.57 -0.72 1.42; O 0.67 0.37 -2.18; O 0.98 1.70 1.59; Si -0.44 1.60 -2.02; Si -0.45 -1.76 1.99; Si 1.58 0.41 2.33; O 2.91 0.72 -0.26; O 0.54 2.71 -1.47; Al 2.48 0.37 -1.89; O -0.86 -1.73 -2.61; O -0.51 -3.11 1.01; Al 0.70 -1.25 -3.02; Al -3.11 -0.01 1.81"}, "hops": [{"top_eV": 1.13, "neighbours_at_the_top_Å": "O 2.17, O 2.18, O 2.28, O 2.79, O 2.87", "next_site_eV": 0.43, "neighbours_there_Å": "O 2.32, O 2.35, O 2.44, O 2.56, O 2.57, O 2.75", "guest_moves_Å": 5.2, "film's_largest_move_Å": 0.5, "lesser_sites_passed": 3}, {"top_eV": 1.41, "neighbours_at_the_top_Å": "O 2.12, O 2.19, O 2.24, O 2.31, O 2.52", "next_site_eV": 1.0, "neighbours_there_Å": "O 2.42, O 2.43, O 2.47, O 2.58, O 2.64, O 2.73", "guest_moves_Å": 5.9, "film's_largest_move_Å": 0.5, "lesser_sites_passed": 1}], "film's_bonds_changed_at_the_end": "none", "lasting_change_in_the_film_eV": 0.0}}}, "run_times": ["further relaxations at one charge, in r²SCAN at the searches' cutoff, in our DFT code, 2 runs (113 atoms): 513 to 639 s each on 8 vCPUs (AMD EPYC).", "a stretch of the search for hops, in r²SCAN at the searches' cutoff, in our DFT code, 3 runs (113 atoms): 2,552 to 7,518 s each on 16 vCPUs (AMD EPYC, AMD EPYC 9755, Intel Xeon).", "bands that could complete a lower chain, in r²SCAN at the searches' cutoff, in our DFT code, 2 runs (113 atoms): 26 to 32 s each on one H100.", "single points in r²SCAN, with the search for lower states, in our DFT code, 4 runs (112 to 113 atoms): 98 to 238 s each on 8 vCPUs (AMD EPYC 9755, Intel Xeon).", "single points in r²SCAN, then r²SCAN+rVV10, then PBEsol, with the search for lower states, in our DFT code, 4 runs (113 atoms): 73 to 132 s each on 8 vCPUs (Intel Xeon).", "single points in HSE06, then DD-PBE0, with the search for lower states, in our DFT code, 2 runs (113 atoms): 84 to 216 s each on 16 vCPUs (AMD EPYC, AMD EPYC 9755).", "relaxations of the film with the guest taken out, in r²SCAN at the searches' cutoff, in our DFT code, 2 runs (112 atoms): 134 to 487 s each on 4 vCPUs (Intel Xeon).", "single point with r²SCAN, then the RPA, in our DFT code, 2 runs (113 atoms): 40 s each on one H100.", "single points in HSE06, then DD-PBE0, with the search for lower states, in our DFT code, 2 runs (113 atoms): 17 s each on one H100."]}